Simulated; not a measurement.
{"film": "TiSi", "face": "TiSi(210)", "precursor": "TiI4", "co_reactants": ["SiH4", "H2"], "about": "A calculated cycle of thermal atomic layer deposition (ALD), in growth on one face of the film itself, so it says nothing of nucleation on another material. Its values are calculated, and use a measurement only where they say so. The precursor and the process may never have been tried, and volatility wasn't calculated. * marks an adsorbed species, (g) a gas and (s) a solid. Formulas show which atoms are joined, and no multiple bonds.", "caveat": "In rev-vdW-DF2's tests of this slab with Cl, CO and an adatom, a finer k-mesh than the energies' moved an energy of adsorption by up to 0.005 eV (0.3%), a wider cell (where the site was the same) by 0.006 eV (0.4%), and more held layers by 0.03 eV (1.6%), where the percentages are of those energies' mean size.", "series": ["Thermal ALD on TiSi(210) with SiH4 and then H2, in which the metal's precursor changes", "Thermal ALD on TiSi(210) from TiI4, in which the co-reactant changes", "Thermal ALD from TiI4 and SiH4 and then H2, in which the film or its face changes"], "conditions": "TiI4 at 10 Pa for 2 s, then SiH4 at 100 Pa for 10 s, then H2 at 100 Pa for 10 s, each followed by 5 s in vacuum.", "method": {"slab": "The slab was cut from the crystal at rev-vdW-DF2's lattice (a = 6.520, b = 3.632, c = 4.994 Å), and is 8.2 Å thick, with its lowest 56% of atoms held and Si outermost. In rev-vdW-DF2 it had the lowest surface energy of 38 endings of 9 low-index faces that aren't polar, each in its smallest cell, at chemical potentials midway between those of the film's equilibria with its two neighbouring solids.", "dft": "Plane-wave PAW DFT in our DFT code. Each adsorbed fragment and each step was calculated alone on a slab about 11 to 14 Å wide. Learned potentials proposed poses and paths, and rev-vdW-DF2 gave the structures and the adsorbates' harmonic vibrations. r²SCAN+rVV10, optB88-vdW and RPBE are single points on those. optB88-vdW is close kin to rev-vdW-DF2, so their agreement shows little. RPBE has no dispersion, and can leave a molecule unbound on those structures, which acts as a false barrier to its landing, so its kinetics means little for bulky precursors.", "network": "The steps were listed by rule: the loss of each ligand, the scissions of small fragments, chosen transfers of H and of ligands, and the ways to volatile products. A step outside that list may be faster. A metal complex or silane that any of our cycles doses is taken only in the pose in which it lands, even where a step makes it on the face. Some have a form that is lower by 0.2 to about 2 eV, so such a step can be far too slow.", "rates": "Harmonic transition-state theory, on the adsorbates' own modes less a saddle's lowest, with those under 50 cm⁻¹ raised to that, and ideal gases with their full entropy. There's no tunnelling, and equivalent paths count once. Diffusion and a molecule's landing in its adsorbed state are assumed to have no barrier. An atom joins or leaves a solid, with no barrier, as a bare adatom. On a flat face a lone one usually lies well above the solid, so the last ligand may leave more easily at a real step or island. A metal atom can also do so with one of the face's O, as at a kink, and in a further run with one halogen. Either can give etching, which may or may not be real. Where DFT's layers of a compound film's own elements, or of Al or Zn, gather into islands, atoms also pass straight between those and the solids, which can speed etching as well as growth, though a step's values are a lone adatom's. Other atoms first have to leave theirs.", "simulation": "Our own mean-field rate equations, with 15 sites a nm² and nothing fitted to measurements, ran from the clean face for up to 100 cycles. Residues can go on building up for thousands, so even a growth that isn't marked as still changing may later fall, or stop. By-products never return, one with a metal, Si or B but no C or H leaves no faster than its vapour pressure in that functional allows (where it isn't also a reactant, and the calculated solids and 100 Pa of O2 can make it up; RPBE's is often many powers of ten above the others', and can give false etching), and the face keeps its structure. In a cycle, residues stay on top and block the face, and a solid that their chemical potentials favour is only noted. The precursor was also run by itself, on the steps that all its cycles on this face share, and once more with its metal's carbides, nitrides, oxides and phosphides free to grow and one atomic layer of the film within reach. Any carbon of its own can also become graphite, with no barrier, in a third such run, and in no other. In those three its own O, and its N except on a nitride, are crowded as its other fragments are. No other solid has a surface of its own, so the model can miss the growth of an oxide that ends a real window. The cycles ended sooner only where they repeated exactly, or were very slow to integrate. Any others are marked as still changing if their deposit varied by over 5% plus 0.005 atoms a nm² in the last 30, unless they swing. A swing's mean can depend on the time steps. The metal and each calculated compound of the film's two elements can grow, with no barrier to nucleation or to mixing, though a bare metal atom reaches a compound only through its pure solid, and one atomic layer of the earlier film can react in each cycle, or in the whole of a reactant's run by itself. Many windows rest on that depth. Si or B that nothing takes up stays adsorbed, so its dose limits itself by assumption. Bare foreign adatoms that are under 1e-20 a site name no solid, unless the face also holds islands of them, or bare carbon chains. A gas whose solids weren't calculated is assumed to have another halide's vapour pressure: TiI3 takes TiBr3's. In rev-vdW-DF2 at 300 °C, 37 pairs of one metal's like chlorides, bromides and iodides, of which at least one was under 100 Pa, differed by a mean 0.8 powers of ten (6% of the free energy of vaporisation), and Mo's and Rh's fluorides by up to 4.", "crowding": "A fragment's binding weakens as in DFT's layers of it, or of one with the same two or more atoms other than H, and steeply beyond the densest, which a small cell can make too sharp for a large ligand. Any other, and NH3, is raised by the layer's spreading pressure times its van der Waals footprint, and if it's volatile by at most its binding. Any attraction in DFT's layers is left out, unless single atoms gather into islands. A gas with a calculated vapour pressure counts as volatile above 1e-4 Pa, a sharp switch that can itself start or stop the growth. Only this cycle's own layers lend their curves, so another cycle on this face may crowd the same fragment differently. A molecule that may lie on top of the layer takes almost no room, so one that evaporates slowly can pile up past a layer. A metal complex's saddle is raised as its reactants are, and any other by the mean of its two sides. There are no hydrogen bonds between unlike species, so NH3 and H2O are hindered too much. In 5678 of our rev-vdW-DF2 calculations of a fragment or a saddle in a layer of another, made after this rule was chosen, the mean rise was 0.52 eV, and 0.80 eV by this rule, whose mean error was 0.50 eV (77% of the rises' mean size). 40% of those layers were of O, CO, Cl or F, and 75% on pure metals. A full layer can jam, since a step's products need their whole size in it, which can give a false lack of growth. Growth can be very sensitive to those sizes: making one residue 7% smaller cut one cycle's a hundredfold, and giving fragments that differ only in H their own sizes, in place of one, moved some onsets by over 200 K, in several functionals alike. The model also assumes that H crowds only H, that bare metal atoms crowd only each other, that a co-reactant's own O, N, halogen, Si, B, Al or Zn species crowd only each other (but for O beside a halide or oxide precursor), and that all the rest crowd each other. In DFT's layers those groups do crowd each other. The assumption stands in for a real layer's defects and for reactions on top of it, so the groups' amounts can add up to more than a real face holds. One further run has a single group."}, "checks_against_measurements": ["This model missed our pass mark against published processes (70% of each outcome right, and temperatures within 50 K, better than guessing their median and 75% in order). So did an earlier version, whose cases guided its changes. It ran at its own doses, on flat faces, and is fitted to no case, but wasn't built blind to any. Growth counted, self-limited or not, at any temperature that the paper tried, unless one foreign solid stayed favoured. The figures are rev-vdW-DF2's. Its new cases are too few for a pass. Of 6 processes that grew the metal, it grew it in 3, but all of those are just old cases with one more dose. In 6 that grew an oxide or a nitride, it grew no metal, but nothing else either. For 7 precursors, its temperatures of decomposition were a mean 219 K from the published ones (42% of the absolute temperature; +162 K with its sign), or 120 K (23%; +40 K) if their carbon can become graphite, against 85 K for guessing their median. Many of the published ones are only upper bounds, and one is disputed. On the old cases, which are no test of the changes, it grew the metal in 19 of the 24 that did (RPBE in 4, and rev-vdW-DF2 in 2 if every adsorbate crowds every other), and wrongly in 3 of the 11 that didn't. It was off by 78 K (16%; +58 K) in 18 lowest reported temperatures of growth, against 47 K for guessing, and by 267 K (50%; +255 K) in 8 of decomposition, or 126 K (24%; +37 K) with graphite, against 86 K. Temperatures outside 50 to 650 °C count as those ends, and without graphite 9 of the 15 precursors didn't decompose below 650 °C. Most of the processes that grew the metal burn the ligands of Ru, Rh or Ir, and none confirms the model's growth from a chloride, or of a silicide or an aluminide.", "The model also missed our pass mark on published processes for Co, Cu, Ni, Pt, W and four nitrides, with no silicide or aluminide among them. They were listed beforehand, but the model was then changed after runs on closely related cycles, and a few weren't calculated. In rev-vdW-DF2 it grew the metal in 13 of 15 that did (7 if every adsorbate crowds every other, and 4 in RPBE), though two of those were only a Cu precursor's own decomposition. The count stayed at 13 until more of nitrogen's steps were added, which made it 14, but that came after these results had been seen, so the gain is no test. It grew the metal in just 2 of 12 more that had been set aside as poorer tests. It grew a conducting nitride in 2 of 10 that did, and only from 450 °C. Of 28 that gave an oxide, another nitride or nothing, it wrongly grew the conductor in 11 (4 with that crowding), and nothing in 14. With O₂ or O₃ as the only co-reactant, all 12 processes of Co, Cu, Ni and W really gave oxides, but it gave the metal in 7. It was off by a mean 122 K (23% of the absolute temperature; +89 K with its sign) in 11 lowest reported temperatures of growth, most of all on the nitrides, against 79 K for guessing their median. In 11 temperatures of decomposition, many only bounds and none on Cu or Ni, it was off by 264 K (51%; +264 K), or 135 K (26%; +84 K) with graphite, against 66 K. Those figures count as 650 °C the 2 that didn't grow below that, and the 7 that didn't decompose (1 with graphite).", "Against the tabulated enthalpies of 26 whole reactions of 12 precursors (halides, carbonyls and RuO₄), for each molecule of precursor, the mean absolute error was 1.57 eV (47% of the mean size) in rev-vdW-DF2, 1.59 (47%) in r²SCAN+rVV10, 1.94 (57%) in optB88-vdW and 1.76 (52%) in RPBE. Every one was too far uphill in every method, so the methods' spread doesn't show this error. VASP repeated three of them in all but RPBE, and was a further 0.05 to 0.36 eV uphill (2% to 13% of the error). In rev-vdW-DF2, 93 differences between them of over 0.3 eV (5.1 on average) were 15% off, and 95% had the right sign. So rev-vdW-DF2 missed our pass mark (0.5 eV and 15%). For 3 that burn two precursors' ligands, the mean absolute error was 5.53 eV (8.9% of the mean size) in rev-vdW-DF2, 4.46 (7.1%) in r²SCAN+rVV10, 5.67 (9.1%) in optB88-vdW and 4.88 (7.8%) in RPBE. So rev-vdW-DF2 missed our pass mark (the same).", "Against 15 barriers of small molecules on Ru, Rh, Ir and NiAl, derived from measurements (three are those of functionals that match molecular beams, one of them RPBE), the mean absolute error was 0.41 eV (46% of the mean size) in rev-vdW-DF2, 0.50 (55%) in r²SCAN+rVV10, 0.35 (39%) in optB88-vdW and 0.16 (18%) in RPBE. On average rev-vdW-DF2 put the 7 from the gas 0.56 eV (77%) too low, the 5 splittings on the surface 0.29 eV (31%) too low and the 3 recombinations 0.28 eV (22%) too high. In rev-vdW-DF2, 29 differences between them of over 0.2 eV (0.87 on average) were 58% off, and 86% had the right sign. So rev-vdW-DF2 missed our pass mark (0.2 eV and 25%, with differences under 50% off and 85% right in sign). RPBE met it. Trends between faces are barely tested. No measured case had a halogen, a precursor or a large ligand, or was on Mo or a silicide.", "Against 9 binding energies of H, O and small molecules on Ru, Rh and Ir, derived from measurements, the mean absolute error was 0.33 eV (29% of the mean size) in rev-vdW-DF2, 0.49 (43%) in r²SCAN+rVV10, 0.33 (29%) in optB88-vdW and 0.29 (25%) in RPBE. In rev-vdW-DF2, all of them were too strong. RPBE's error is mostly that of NH₃ and two alkanes, which it binds too weakly or not at all. In rev-vdW-DF2, 7 differences between them of over 0.2 eV (0.61 on average) were 25% off, and 100% had the right sign. So rev-vdW-DF2 missed our pass mark (0.2 eV and 25%, with differences under 50% off and 85% right in sign). Trends between faces are barely tested. No measured case had a halogen, a precursor or a large ligand, or was on Mo or a compound."], "this_network": {"fragments": 25, "steps": {"with a saddle": 26, "with no saddle on their lowest proposed path": 6, "dropped, since a fragment of theirs falls apart by itself": 2, "left out for want of a value": 1}, "layers": 6, "left_out": ["SiH4* + I* → SiH3* + HI*"]}, "how_steps_are_given": "Each functional's list is the reaction energy and the barrier (electronic, in eV), and log10 of the rate constant per second at 200, 300 and 400 °C. All are for the bare face, and count from reactants that lie apart, so crowding changes them. A rate is the constant times each reactant's coverage, and a landing's is for one site at its dose's pressure. The bonds and the prefactor are rev-vdW-DF2's, and the prefactor goes with the electronic barrier at 300 °C. The lists of fastest steps rank only scissions, chosen transfers and desorption, and not additions or most other reverse steps, which may be faster.", "cycle": {"simulation": "rev-vdW-DF2's at 400 °C", "outcome": "self-limited growth, off the film's composition", "its last cycle's balance for each Ti atom, to two figures, without traces but with side reactions, which an endless supply of gas can make huge": "4.4 TiI4(g) + 4 SiH4(g) → TiSi2(s) + 3.4 TiI3(g) + 0.066 SiI4(g) + 1.6 SiI2(g) + 0.31 SiH3I(g) + 5.7 H2(g) + 3.6 HI(g)", "doubt": "For its gases to leave at 400 °C, the model's crowding has to weaken their binding: TiI3's by at least 1.2 eV. On a real face they may stay, or react in another way.", "route": "One closed route along that cycle's net flows, for one unit of TiSi2. Others run beside it, so its net reaction needn't be the balance. On balance this route takes up no H2.", "net": {"reaction": "TiI4(g) + 2 SiH4(g) → TiSi2(s) + 2 H2(g) + 4 HI(g)", "electronic energy, and free energy at 200, 300 and 400 °C with each gas at 1 bar, in eV": {"rev-vdW-DF2": [2.41, 0.56, 0.22, -0.12], "r²SCAN+rVV10": [2.73, 0.89, 0.55, 0.2], "optB88-vdW": [3.05, 1.21, 0.87, 0.52], "RPBE": [2.8, 0.96, 0.62, 0.27]}, "agreement": "The functionals agree on the sign at 300 °C, where they differ by up to 0.65 eV, or 115% of its mean size.", "by_other_methods": {"about": "Enthalpy at 298 K, partly from measurement. The gases and the solid's free atoms are in each method, in Gaussians, with rev-vdW-DF2's vibrations. The atoms condense by their elements' measured enthalpies of sublimation (CRC Handbook, 2000), and a compound forms from its elements in rev-vdW-DF2. It has no spin–orbit coupling, whose lowering of a heavy atom would put deposition further downhill. No rate or simulation uses it. Against the tabulated enthalpies of 12 reductions of gaseous halides and oxides by H₂, the mean absolute error was 0.46 eV (20% of the mean size) in ωB97M-V, 0.55 (23%) in ωB97M(2) and 0.35 (15%) in CCSD(T). So ωB97M-V missed our pass mark (0.5 eV and 15%). On the 26 reactions by which the slabs' methods were checked, the mean absolute error was 0.72 eV (21% of the mean size) in ωB97M-V, 0.85 (25%) in ωB97M(2) and 0.32 (9.4%) in CCSD(T). On the 3 that burn ligands, the mean absolute error was 1.68 eV (2.7% of the mean size) in ωB97M-V, 1.68 (2.7%) in ωB97M(2) and 0.32 (2.1%) in CCSD(T) (on the 1 that gave a value). No scored case had Rh or Ir.", "enthalpy_at_25_°C_eV": {"CCSD(T)": 1.75, "ωB97M-V": 1.05, "ωB97M(2)": 2.1}}}, "doses": [{"dose": "TiI4", "sum": "TiI4(g) → TiI3* + I*", "steps": [{"step": "TiI4(g) → TiI4*", "rev-vdW-DF2": [-3.12, 0.0, 3.5, 3.5, 3.5], "r²SCAN+rVV10": [-3.07, 0.0, 3.5, 3.5, 3.5], "optB88-vdW": [-3.03, 0.0, 3.5, 3.5, 3.5], "RPBE": [-1.05, 0.0, 3.5, 3.5, 3.5]}, {"step": "TiI4* → TiI3* + I*", "rev-vdW-DF2": [-0.17, 0.02, 12.2, 12.2, 12.3], "r²SCAN+rVV10": [-0.25, 0.02, 12.2, 12.2, 12.3], "optB88-vdW": [-0.19, 0.02, 12.2, 12.2, 12.3], "RPBE": [-0.34, 0.02, 12.2, 12.3, 12.3], "bonds_at_the_saddle": "Ti–I 3.19 Å", "log10_prefactor": 12.4}]}, {"dose": "SiH4", "sum": "2 SiH4(g) → 4 H2(g) + 2 Si*", "steps": [{"step": "SiH4(g) → SiH4*", "times": "2", "rev-vdW-DF2": [-1.13, 0.0, 5.2, 5.1, 5.1], "r²SCAN+rVV10": [-1.2, 0.0, 5.2, 5.1, 5.1], "optB88-vdW": [-1.04, 0.0, 5.2, 5.1, 5.1], "RPBE": [-0.48, 0.0, 5.2, 5.1, 5.1]}, {"step": "SiH4* → SiH3* + H*", "times": "2", "rev-vdW-DF2": [-0.07, 0.27, 11.2, 11.6, 11.9], "r²SCAN+rVV10": [-0.09, 0.32, 10.7, 11.2, 11.5], "optB88-vdW": [-0.02, 0.3, 10.9, 11.4, 11.7], "RPBE": [0.03, 0.3, 11.0, 11.4, 11.7], "bonds_at_the_saddle": "Si–H 2.15 Å", "log10_prefactor": 14.0}, {"step": "SiH3* → SiH2* + H*", "times": "2", "rev-vdW-DF2": [0.07, 0.23, 11.3, 11.6, 11.9], "r²SCAN+rVV10": [0.11, 0.27, 10.8, 11.2, 11.6], "optB88-vdW": [0.09, 0.26, 10.9, 11.3, 11.6], "RPBE": [0.13, 0.25, 11.0, 11.4, 11.7], "bonds_at_the_saddle": "Si–H 1.98 Å", "log10_prefactor": 13.6}, {"step": "SiH2* → SiH* + H*", "times": "2", "rev-vdW-DF2": [0.24, 0.61, 7.6, 8.7, 9.4], "r²SCAN+rVV10": [0.31, 0.66, 7.2, 8.3, 9.1], "optB88-vdW": [0.26, 0.64, 7.3, 8.4, 9.2], "RPBE": [0.34, 0.63, 7.5, 8.6, 9.3], "bonds_at_the_saddle": "Si–H 2.12 Å", "log10_prefactor": 14.1}, {"step": "SiH* → Si* + H*", "times": "2", "rev-vdW-DF2": [-0.08, 0.28, 10.8, 11.2, 11.5], "r²SCAN+rVV10": [-0.12, 0.32, 10.4, 10.9, 11.3], "optB88-vdW": [-0.01, 0.36, 9.9, 10.5, 10.9], "RPBE": [-0.06, 0.32, 10.3, 10.8, 11.2], "bonds_at_the_saddle": "Si–H 2.03 Å", "log10_prefactor": 13.7}, {"step": "2 H* → H2*", "times": "4", "rev-vdW-DF2": [0.11, 0.74, 6.3, 7.6, 8.5], "r²SCAN+rVV10": [0.14, 0.79, 5.8, 7.2, 8.2], "optB88-vdW": [0.07, 0.74, 6.3, 7.6, 8.6], "RPBE": [-0.01, 0.69, 6.8, 8.0, 8.9], "bonds_at_the_saddle": "H–H 1.36 Å", "log10_prefactor": 14.1}, {"step": "H2* → H2(g)", "times": "4", "rev-vdW-DF2": [0.38, 0.38, 11.3, 11.9, 12.2], "r²SCAN+rVV10": [0.42, 0.42, 10.9, 11.5, 12.0], "optB88-vdW": [0.36, 0.36, 11.6, 12.1, 12.4], "RPBE": [0.17, 0.17, 13.0, 13.1, 13.1], "log10_prefactor": 15.2}]}, {"dose": "H2", "sum": "TiI3* + 2 H2(g) + 2 Si* + I* → TiSi2(s) + 4 HI(g)", "steps": [{"step": "TiI3* → TiI2* + I*", "rev-vdW-DF2": [0.55, 0.55, 7.1, 8.0, 8.7], "r²SCAN+rVV10": [0.63, 0.63, 6.4, 7.4, 8.2], "optB88-vdW": [0.56, 0.56, 7.3, 8.3, 8.9], "RPBE": [0.46, 0.46, 8.2, 8.9, 9.4], "bonds_at_the_saddle": "Ti–I 4.61 Å", "log10_prefactor": 12.8}, {"step": "TiI2* → TiI* + I*", "rev-vdW-DF2": [0.98, 0.2, 2.4, 4.0], "r²SCAN+rVV10": [0.88, 1.14, 0.8, 2.9, 4.4], "optB88-vdW": [0.98, 1.18, 0.4, 2.6, 4.1], "RPBE": [0.99, 1.25, -0.4, 1.9, 3.6], "bonds_at_the_saddle": "Ti–I 4.50 Å", "log10_prefactor": 12.9}, {"step": "H2(g) → H2*", "times": "2", "rev-vdW-DF2": [-0.38, 0.0, 5.8, 5.7, 5.7], "r²SCAN+rVV10": [-0.42, 0.0, 5.8, 5.7, 5.7], "optB88-vdW": [-0.36, 0.0, 5.8, 5.7, 5.7], "RPBE": [-0.17, 0.0, 5.1, 5.0, 5.0]}, {"step": "TiI* → Ti* + I*", "rev-vdW-DF2": [1.01, 1.01, 2.1, 3.8, 5.1], "r²SCAN+rVV10": [1.16, 1.16, 0.8, 2.8, 4.2], "optB88-vdW": [1.04, 1.04, 2.0, 3.8, 5.1], "RPBE": [1.16, 1.16, 0.7, 2.9, 4.4], "bonds_at_the_saddle": "Ti–I 5.02 Å", "log10_prefactor": 12.7}, {"step": "H2* → 2 H*", "times": "2", "rev-vdW-DF2": [-0.11, 0.64, 7.4, 8.4, 9.1], "r²SCAN+rVV10": [-0.14, 0.65, 7.3, 8.3, 9.0], "optB88-vdW": [-0.07, 0.67, 7.1, 8.1, 8.8], "RPBE": [0.01, 0.71, 6.7, 7.8, 8.6], "bonds_at_the_saddle": "H–H 1.36 Å", "log10_prefactor": 14.0}, {"step": "H* + I* → HI*", "times": "4", "rev-vdW-DF2": [1.16, 1.3, 0.0, 2.5, 4.2], "r²SCAN+rVV10": [1.34, -0.3, 2.2, 3.9], "optB88-vdW": [1.14, 1.29, 0.2, 2.6, 4.3], "RPBE": [0.94, 1.08, 2.4, 4.4, 5.8], "bonds_at_the_saddle": "I–H 1.68 Å", "log10_prefactor": 13.9}, {"step": "HI* → HI(g)", "times": "4", "rev-vdW-DF2": [0.67, 0.67, 8.3, 9.4, 10.1], "r²SCAN+rVV10": [0.69, 0.69, 8.1, 9.2, 10.0], "optB88-vdW": [0.7, 0.7, 8.0, 9.2, 10.0], "RPBE": [0.19, 0.19, 13.0, 13.1, 13.1], "log10_prefactor": 15.3}, {"step": "Ti* → Ti(s)", "reaction_energy_eV": {"rev-vdW-DF2": -1.12, "r²SCAN+rVV10": -0.99, "optB88-vdW": -1.12, "RPBE": -1.08}}, {"step": "1/2 Ti(s) + Si* → 1/2 TiSi2(s)", "times": "2", "reaction_energy_eV": {"rev-vdW-DF2": -1.04, "r²SCAN+rVV10": -1.15, "optB88-vdW": -0.98, "RPBE": -1.05}}]}]}, "competing_reactions": {"fastest_steps_of_each_reactant_and_ligand": {"TiI4*": [{"step": "TiI4* → TiI3* + I*", "values": "as above"}, {"step": "TiI4* + Si* → TiI3* + SiI*", "rev-vdW-DF2": [0.05, 0.21, 10.0, 10.4, 10.7], "r²SCAN+rVV10": [0.02, 0.29, 9.1, 9.7, 10.1], "optB88-vdW": [0.01, 0.22, 9.9, 10.3, 10.6], "RPBE": [-0.16, 0.34, 8.6, 9.3, 9.7], "bonds_at_the_saddle": "Ti–I 3.24 Å, I–Si 3.19 Å", "log10_prefactor": 12.3}, {"step": "TiI4* + SiH3* → TiI3* + SiH3I*", "rev-vdW-DF2": [-0.06, 0.41, 8.4, 9.2, 9.7], "r²SCAN+rVV10": [-0.15, 0.49, 7.5, 8.5, 9.1], "optB88-vdW": [-0.08, 0.37, 8.8, 9.5, 10.0], "RPBE": [-0.28, 0.57, 6.7, 7.8, 8.5], "bonds_at_the_saddle": "Ti–I 3.19 Å, I–Si 3.49 Å", "log10_prefactor": 12.8}, {"step": "TiI4* → TiI4(g)", "rev-vdW-DF2": [3.12, 3.12, -14.9, -9.2, -5.4], "r²SCAN+rVV10": [3.07, 3.07, -14.3, -8.8, -5.0], "optB88-vdW": [3.03, 3.03, -13.9, -8.4, -4.7], "RPBE": [1.05, 1.05, 7.2, 9.0, 10.2], "log10_prefactor": 18.2}], "SiH4*": [{"step": "SiH4* → SiH3* + H*", "values": "as above"}, {"step": "SiH4* → SiH4(g)", "rev-vdW-DF2": [1.13, 1.13, 4.7, 6.7, 8.1], "r²SCAN+rVV10": [1.2, 1.2, 4.1, 6.2, 7.6], "optB88-vdW": [1.04, 1.04, 5.8, 7.6, 8.8], "RPBE": [0.48, 0.48, 11.7, 12.5, 13.0], "log10_prefactor": 16.7}], "H2*": [{"step": "H2* → H2(g)", "values": "as above"}, {"step": "H2* → 2 H*", "values": "as above"}, {"step": "H2* + I* → HI* + H*", "rev-vdW-DF2": [1.05, 1.42, -1.0, 1.4, 3.0], "r²SCAN+rVV10": [1.05, 1.46, -1.5, 0.9, 2.7], "optB88-vdW": [1.08, 1.45, -1.4, 1.1, 2.8], "RPBE": [0.95, 1.36, -0.4, 1.9, 3.5], "bonds_at_the_saddle": "H–H 1.43 Å, H–I 1.73 Å", "log10_prefactor": 13.8}]}, "the_precursor_alone": {"about": "One dose and purge of the precursor on the clean face at 400 °C, in rev-vdW-DF2's simulation.", "gases_given_off_less_taken_up_per_nm2": {"TiI4(g)": -1.9, "TiI3(g)": 0.73, "I2(g)": 0.0071}, "left_on_each_nm2": {"I*": 1.9, "TiI3*": 1.2, "Si*": 0.32}, "doubt": "For its gases to leave at 400 °C, the model's crowding has to weaken their binding: TiI3's by at least 1.2 eV. On a real face they may stay, or react in another way.", "one_of_its_routes": "TiI4(g) → TiI3* + I*", "steps": [{"step": "TiI4(g) → TiI4*", "values": "as above"}, {"step": "TiI4* → TiI3* + I*", "values": "as above"}]}, "by_thermodynamics": {"about": "Each reactant's most favourable overall reaction by itself or with the film, whatever its rate, among the calculated solids and this network's gases, by rev-vdW-DF2's free energy at 300 °C.", "TiI4": "none", "SiH4": {"reaction": "TiSi(s) + SiH4(g) → TiSi2(s) + 2 H2(g)", "electronic energy, and free energy at 200, 300 and 400 °C with each gas at 1 bar, in eV": {"rev-vdW-DF2": [-0.32, -0.86, -0.96, -1.06], "r²SCAN+rVV10": [-0.2, -0.74, -0.84, -0.94], "optB88-vdW": [-0.1, -0.64, -0.74, -0.84], "RPBE": [-0.08, -0.61, -0.71, -0.82]}, "agreement": "The functionals agree on the sign at 300 °C, where they differ by up to 0.25 eV, or 31% of its mean size."}, "H2": "none"}, "decomposition_in_the_gas": {"method": "Single points in Gaussian bases in our DFT code, on PBE0-D3(BJ) structures, for the single steps that a search with the learned potential OrbMol-v2 found likeliest. Saddles have transition-state theory's rates, and bonds that break without one a ceiling, from rejoining at every collision. The rates are for 10 Pa of the vapour in 100 Pa of N2, and are forward ones alone, so less is lost where the products rejoin. Surfaces, chains and routes of several steps aren't counted, and can be far faster. Against 5 measured rates of silanes' and aluminium alkyls' eliminations at high pressure, the rates were off by a mean factor of 18.1 in ωB97M-V, 19.8 in PBE0-D3(BJ) and 86.0 in r²SCAN-D4. As free-energy barriers, in ωB97M-V, 8 differences between them of over 0.2 eV (0.68 on average) were 29% off, and 100% had the right sign. So ωB97M-V missed our pass mark (tenfold, with differences under 50% off and 85% right in sign). No transition metal's rate was checked, nor the slowing at low pressure. These rates aren't in the simulation.", "TiI4": {"fastest_at_400_°C": "TiI4 → TiI3 + I", "doubts": ["Some of these results are doubtful; see the notes after them."], "log10 of a ceiling on the calculated channels' forward rate per second at 200, 300 and 400 °C": {"ωB97M-V": [-5.8, -2.7, -0.6], "PBE0-D3(BJ)": [-9.5, -5.7, -3.1], "r²SCAN-D4": [-12.3, -7.9, -4.9], "ωB97M(2)": [-12.8, -8.3, -5.2], "CCSD(T)": [-11.4, -7.2, -4.3]}, "notes_on_the_results": {"doubts": ["ωB97M-V's energy of TiI4 → TiI3 + I is 59 kJ/mol below CCSD(T)'s 280 (both electronic), so the main value is unsure."]}}, "SiH4": {"fastest_at_400_°C": "SiH4 → SiH2 + H2", "doubts": ["This molecule is one of the check's. At 837 °C and high pressure, ωB97M-V's rate for single molecules is 7.4 times too slow."], "log10 of the calculated channels' forward rate per second at 200, 300 and 400 °C": {"ωB97M-V": [-13.9, -9.4, -6.3], "PBE0-D3(BJ)": [-14.8, -10.2, -6.9], "r²SCAN-D4": [-15.2, -10.5, -7.2], "ωB97M(2)": [-14.9, -10.2, -7.0], "CCSD(T)": [-14.4, -9.8, -6.7]}}, "H2": {"fastest_at_400_°C": "H2 → 2 H", "log10 of a ceiling on the calculated channels' forward rate per second at 200, 300 and 400 °C": {"ωB97M-V": [-39.8, -31.6, -25.8], "PBE0-D3(BJ)": [-38.0, -30.1, -24.5], "r²SCAN-D4": [-39.4, -31.3, -25.6], "ωB97M(2)": [-39.8, -31.6, -25.8], "CCSD(T)": [-40.2, -31.9, -26.1]}}}}, "simulated_growth": {"about": "Simulated every 25 °C. Growth is the metal's atoms a nm² in the last cycle, and counts from 0.15. It's unlimited, as in chemical vapour deposition, if it's over 30 or if a dose of the precursor by itself still deposits over a quarter as much after 200 to 1,900 s of it, on the shared steps, which lack any traps or routes that this cycle's add. That deposit may then still be changing, by tenfold or more. What one reactant deposits otherwise is named at about that share, and etching is a net loss of the metal. Such rates assume an endless supply of gas. Self-limited growth needn't be saturated, since the cycle may clear the residues that stop a reactant by itself. A window is where growth is self-limited, the metal's share of the deposit is within 9 at.% of the film's, the precursor doesn't go on depositing with its residues, and no foreign solid is named. One is named only if it's favoured at the end of every dose (in unlimited growth, of the precursor's), among the elements and the incomplete set of compounds, nearly all binary, that were calculated. The face also has to hold over one atom a nm² of each of its foreign elements, even if only in whole ligands, so a solid may be favoured within a window too. Of several, the one that gains most for each of its atoms is named, though another may be more stable. All four functionals put every checked deposition from a halide, a carbonyl or RuO4 too far uphill, by about half of its enthalpy's mean size, so a lack of growth, or etching, may be false even where they agree.", "rev-vdW-DF2": {"outcomes": {"50 to 375 °C": "no growth of TiSi", "400 to 550 °C": "self-limited growth, off the film's composition", "575 °C": "self-limited growth, off the film's composition; a dose converts or removes nearly all of the main solid within reach, so the amounts may depend on that assumed depth", "600 °C": "no growth of TiSi; a dose converts or removes nearly all of the main solid within reach, so the amounts may depend on that assumed depth", "625 to 650 °C": "etching; a dose converts or removes nearly all of the main solid within reach, so the amounts may depend on that assumed depth"}, "°C": [100, 150, 200, 250, 300, 350, 400], "Ti in a cycle": [0, 0, 0, 0, 0, 0.0053, 0.24], "Si in a cycle": [0, 0, 0, 0, 0, 0.011, 0.48], "Ti from the precursor alone": [0, 0, 0, 0, 0, 0, 0], "at_375_°C_where_the_cycles_give_no_growth": {"left_on_each_nm2": {"Si*": 15, "TiI3*": 2.0, "I*": 0.16}, "most_limiting_step": "HI* → HI(g), in the dose and purge of H2. Its barrier on the bare face is 0.67 eV. Made ten times faster both ways, it raises the growth a few cycles later from 0.047 to 0.27, the most of 17 tried that pile up no residue. Over the last 20 of 200 more cycles the mean growth is 0.27 with that haste, and 0.047 without."}}, "r²SCAN+rVV10": {"outcomes": {"50 to 400 °C": "no growth of TiSi", "425 to 475 °C": "self-limited growth, off the film's composition", "500 °C": "self-limited growth, off the film's composition; a dose converts or removes nearly all of the main solid within reach, so the amounts may depend on that assumed depth", "525 °C": "no growth of TiSi; a dose converts or removes nearly all of the main solid within reach, so the amounts may depend on that assumed depth", "550 to 650 °C": "etching; a dose converts or removes nearly all of the main solid within reach, so the amounts may depend on that assumed depth"}, "°C": [100, 150, 200, 250, 300, 350, 400], "Ti in a cycle": [0, 0, 0, 0, 0, 0, 0], "Si in a cycle": [0, 0, 0, 0, 0, 0, 0], "Ti from the precursor alone": [0, 0, 0, 0, 0, -0.0055, -0.042], "at_400_°C_where_the_cycles_give_no_growth": {"left_on_each_nm2": {"Si*": 15, "TiI3*": 0.74, "I*": 0.56}, "most_limiting_step": "HI* → HI(g), in the dose and purge of H2. Its barrier on the bare face is 0.69 eV. Made ten times faster both ways, it raises the growth a few cycles later from 0.0017 to 0.34, the most of 19 tried that pile up no residue. Over the last 20 of 200 more cycles the mean growth is 0.34 with that haste, and 0.0017 without."}}, "optB88-vdW": {"outcomes": {"50 to 400 °C": "no growth of TiSi", "425 to 450 °C": "self-limited growth, off the film's composition", "475 to 525 °C": "self-limited growth, off the film's composition; a dose converts or removes nearly all of the main solid within reach, so the amounts may depend on that assumed depth", "550 °C": "no growth of TiSi; a dose converts or removes nearly all of the main solid within reach, so the amounts may depend on that assumed depth", "575 to 650 °C": "etching; a dose converts or removes nearly all of the main solid within reach, so the amounts may depend on that assumed depth"}, "°C": [100, 150, 200, 250, 300, 350, 400], "Ti in a cycle": [0, 0, 0, 0, 0, 0, 0.14], "Si in a cycle": [0, 0, 0, 0, 0, 0, 0.28], "Ti from the precursor alone": [0, 0, 0, 0, 0, 0, -0.0053], "at_400_°C_where_the_cycles_give_no_growth": {"left_on_each_nm2": {"Si*": 14, "TiI3*": 1.9, "I*": 0.24}, "most_limiting_step": "HI* → HI(g), in the dose and purge of H2. Its barrier on the bare face is 0.70 eV. Made ten times faster both ways, it raises the growth a few cycles later from 0.14 to 0.51, the most of 14 tried that pile up no residue. Over the last 20 of 200 more cycles the mean growth is 0.51 with that haste, and 0.14 without."}}, "RPBE": {"outcomes": {"50 to 375 °C": "no growth of TiSi", "400 °C": "no growth of TiSi; a dose converts or removes nearly all of the main solid within reach, so the amounts may depend on that assumed depth", "425 to 650 °C": "etching; a dose converts or removes nearly all of the main solid within reach, so the amounts may depend on that assumed depth"}, "°C": [100, 150, 200, 250, 300, 350, 400], "Ti in a cycle": [0, 0, 0, 0, 0, 0, 0], "Si in a cycle": [0, 0, 0, 0, 0, 0, 0], "Ti from the precursor alone": [0, 0, 0, 0, -0.0096, -0.053, "etches all within reach"], "at_400_°C_where_the_cycles_give_no_growth": {"left_on_each_nm2": {"Si*": 14}}}, "rev-vdW-DF2, if every adsorbate crowds every other": {"50 to 600 °C": "no growth of TiSi", "625 to 650 °C": "etching; a dose converts or removes nearly all of the main solid within reach, so the amounts may depend on that assumed depth"}, "rev-vdW-DF2, if a metal atom can join or leave the film with one halogen, as at a kink": {"50 to 250 °C": "no growth of TiSi", "275 to 550 °C": "self-limited growth, off the film's composition", "575 °C": "no growth of TiSi; a dose converts or removes nearly all of the main solid within reach, so the amounts may depend on that assumed depth", "600 to 650 °C": "etching; a dose converts or removes nearly all of the main solid within reach, so the amounts may depend on that assumed depth"}}, "one_simulated_cycle": {"about": "Cycle 6 of rev-vdW-DF2's simulation at 400 °C, on each nm². Only the largest amounts are given.", "doses": [{"dose": "TiI4", "gases_given_off_less_taken_up": {"TiI4(g)": -1.1, "TiI3(g)": 0.83, "SiI2(g)": 0.39, "SiI4(g)": 0.016, "I2(g)": 0.0057}, "left_after_its_purge": {"Si*": 14, "TiI3*": 2.0, "I*": 0.49}, "change_in_solids": {"TiSi2(s)": -0.12, "TiSi(s)": 0.081}}, {"dose": "SiH4", "gases_given_off_less_taken_up": {"H2(g)": 1.8, "SiH4(g)": -0.96, "SiH3I(g)": 0.075, "HI(g)": 0.013}, "left_after_its_purge": {"Si*": 15, "TiI3*": 2.0, "I*": 0.46}, "change_in_solids": {"TiSi2(s)": 0.14, "TiSi(s)": -0.081}}, {"dose": "H2", "gases_given_off_less_taken_up": {"HI(g)": 0.85, "H2(g)": -0.42}, "left_after_its_purge": {"Si*": 15, "TiI3*": 1.8, "I*": 0.27}, "change_in_solids": {"TiSi2(s)": 0.22}}]}, "simulated_window_up_to_400_°C": {"rev-vdW-DF2": "none", "r²SCAN+rVV10": "none", "optB88-vdW": "none", "RPBE": "none", "agreement": "No functional has one.", "rev-vdW-DF2, if every adsorbate crowds every other": "none", "rev-vdW-DF2, if the steps whose tops weren't found have no barrier": "none", "rev-vdW-DF2, if a metal atom can join or leave the film with one halogen, as at a kink": "none", "self-limited growth, without the window's other conditions": {"rev-vdW-DF2": "400 °C", "r²SCAN+rVV10": "none", "optB88-vdW": "none", "RPBE": "none"}}}